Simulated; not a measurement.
{"formula": "Ba3Sc2O5Se", "space_group": "P4/mmm", "property": "orbital make-up of the electronic states", "method": {"name": "r²SCAN, with Löwdin's projections of the states", "program": "our DFT code", "known_error": "In our tests on 61 crystals, our DFT code and VASP agreed within 0.05 eV on a centre and 1 point on a share nine times in ten, but another choice of orbitals often changes a share by 10 to 60% of itself, and typically moves a centre by 0.1 eV, or by 0.3 for an early metal's d and 0.7 for a metal's p."}, "notes": ["Our DFT code projects the states on free atoms' orbitals, made orthogonal by Löwdin's method, and our own script averages over energy, so counts and shares are approximate.", "A shell's centre is the mean energy of the middle 80% of its filled states, over all its element's atoms, and its marks are the means around their 10% and 90% points. Its count includes its share of the bonds, so a formally empty shell has one too.", "What a shell has below the lowest energy that is counted, as in the 2s bands of N, O and F, is left out, so its count can be short.", "Energies are from the valence-band top, and states are counted down to −12 eV, or −17 for Ba 5p. A shell may have gaps between its marks, so its centre is a mean and needn't be a level. Weight in a distant band can pull a mark far out, and the centre too.", "The shares of the highest filled and the lowest empty state are means over any states that are degenerate with them. Those within 0.3 eV can differ, since a flatter band nearby can outweigh that state.", "The rest of the states lies in shells that aren't named, such as most elements' outer s, or in no orbital, as between the atoms. Most metals' empty p shells aren't projected on, so their neighbours' counts and shares take in part of that weight.", "The empty d shell of Ba is projected on for the shares, and not for the counts.", "The d shells of Ba and Sc are wide enough to take in part of the neighbours' states, so their weight in the filled states can be too high.", "These states are calculated without spin–orbit coupling, which would split Ba 5p and Se 4p.", "The remaining notes are on the crystal's structure and ground state.", "The gap in r²SCAN is typically 20 to 30% too narrow, by our tests."], "values": {"filled_shells": {"Ba 5p": {"electrons_per_atom": 5.9, "centre_eV": -11.74, "lower_mark_eV": -12.3, "upper_mark_eV": -10.7}, "Sc 3d": {"electrons_per_atom": 1.3, "centre_eV": -3.04, "lower_mark_eV": -3.7, "upper_mark_eV": -2.1}, "O 2p": {"electrons_per_atom": 5.1, "centre_eV": -2.55, "lower_mark_eV": -3.7, "upper_mark_eV": -1.4}, "Se 4p": {"electrons_per_atom": 5.4, "centre_eV": -0.92, "lower_mark_eV": -1.8, "upper_mark_eV": -0.3}}, "shares_within_0.3_eV_of_the_valence_band_top_percent": {"Se 4p": 82, "Ba 5d": 10, "O 2p": 5, "the rest": 3}, "shares_within_0.3_eV_of_the_conduction_band_bottom_percent": {"Ba 5d": 53, "Sc 3d": 28, "O 2p": 3, "Se 4p": 1, "the rest": 16}, "shares_of_the_highest_filled_state_percent": {"Se 4p": 83, "O 2p": 8, "Ba 5d": 6, "the rest": 3}, "shares_of_the_lowest_empty_state_percent": {"Ba 5d": 51, "Sc 3d": 34, "the rest": 15}}, "structure": {"cell": {"a": 4.169, "c": 11.54}, "sites": [["Ba", "1a", 0, 0, 0], ["Ba", "2g", 0, 0, 0.3431], ["Sc", "2h", 0.5, 0.5, 0.1713], ["O", "1c", 0.5, 0.5, 0], ["O", "4i", 0, 0.5, 0.195], ["Se", "1d", 0.5, 0.5, 0.5]], "relaxed_in": "r²SCAN", "starting_structure": "a calculated one, made by putting other elements into a structure from the Materials Project or the Crystallography Open Database and relaxing it with the learned potential PET-OMat"}, "ground_state": {"method": "r²SCAN", "program": "our DFT code", "energy_above_hull_meV_per_atom": 0, "magnetic_order": "none"}, "notes_on_the_results": {"notes": ["The highest energy at which Ba 5p holds most of the states is −11.04 eV, and the next band begins 0.05 eV above that."]}, "run_times": {"this_property": ["Our DFT code, r²SCAN single point with density of states, 2 runs (11 atoms, 108 k-points, 845-point k-mesh for the density of states): 10 s each on 16 vCPUs (AMD EPYC).", "Of these, the runs added for the analysis of the shells (methods run: r²SCAN) used 2.7 vCPU-minutes.", "Of these, the runs added for the analysis of the band edges (methods run: r²SCAN) used 2.7 vCPU-minutes.", "A calculation may also rest on runs that weren't added for it."]}}